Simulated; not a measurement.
{"formula": "HfSnO4", "space_group": "Cmmm", "property": "elastic stiffness", "method": {"name": "r²SCAN, from the stresses under strains of about 1% with the atoms relaxed, at 0 K", "program": "dft", "known_error": "In our tests of r²SCAN on semiconductors and insulators without moments, the bulk modulus was typically 6% from the measured one (167 crystals), and the shear modulus 4%, mostly too high (57)."}, "notes": ["The constants are the independent ones, in Voigt's notation, with x along a and y in the plane of a and b.", "The first three moduli are a polycrystal's, as Hill's means of Reuss's and Voigt's bounds, and they give the sound speeds and the Debye temperature. The hydrostatic bulk modulus is a single crystal's, in the limit of zero pressure. The minimum conductivity is Cahill's estimate of what vibrations alone would carry in the same solid fully disordered, at high temperature, and isn't the crystal's.", "An elastically stable crystal can still have unstable vibrations.", "The values leave out spin–orbit coupling.", "The remaining notes are on the crystal's structure and ground state.", "The gap in r²SCAN is typically 20 to 30% too narrow, by our tests."], "structure": {"cell": {"a": 6.779, "b": 6.831, "c": 3.201}, "sites": [["Hf", "2a", 0, 0, 0], ["Sn", "2c", 0.5, 0, 0.5], ["O", "4h", 0.1957, 0, 0.5], ["O", "4i", 0, 0.3062, 0]], "relaxed_in": "r²SCAN", "starting_structure": "a calculated one, made by putting other elements into a structure from the Materials Project or the Crystallography Open Database and relaxing it with the learned potential PET-OMat"}, "values": {"bulk_modulus_GPa": 216, "shear_modulus_GPa": 104, "young_modulus_GPa": 268, "poisson_ratio": 0.29, "elastically_stable": true, "elastic_constants_GPa": {"C11": 427, "C12": 16.9, "C13": 169, "C22": 460, "C23": 129, "C33": 459, "C44": 96.6, "C55": 111, "C66": 41.1}, "density_g_per_cm3": 8.09, "hydrostatic_bulk_modulus_GPa": 213, "bulk_modulus_bounds_GPa": [213, 220], "shear_modulus_bounds_GPa": [88.6, 118], "universal_anisotropy_index": 1.7, "bulk_over_shear_modulus": 2.09, "young_moduli_along_x_y_z_GPa": [363, 421, 360], "linear_compressibilities_along_x_y_z_per_TPa": [1.88, 1.83, 0.97], "longitudinal_sound_speed_km_per_s": 6.62, "transverse_sound_speed_km_per_s": 3.58, "mean_sound_speed_km_per_s": 3.99, "debye_temperature_K": 514, "minimum_lattice_thermal_conductivity_W_per_m_K": 1.4}, "ground_state": {"method": "r²SCAN", "program": "dft", "energy_above_hull_meV_per_atom": 26, "magnetic_order": "none"}, "run_times": {"this_property": ["r²SCAN relaxation in a fixed cell for the elastic constants, 4 runs (6 atoms, 252 k-points): from 4 s (1 step) to 21 s (4 steps) on 4 vCPUs, summing to 45 s.", "r²SCAN relaxation in a fixed cell for the elastic constants, 3 runs (6 atoms, 252 k-points): from 4 s to 6 s (both of those: 3 steps) on 16 vCPUs (AMD EPYC), summing to 15 s.", "Together these used 7.0 vCPU-minutes."]}}